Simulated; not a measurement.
{"material": "amorphous Ta₅₁Zr₄₉ oxide", "family": "amorphous high-κ oxides", "design": {"base": "Zr", "second": "Ta", "second_percent": 51, "third": null, "third_percent": 0, "fourth": null, "fourth_percent": 0, "nitrogen": 0}, "nominal_atomic_percent": {"O": 69.28, "Ta": 15.67, "Zr": 15.05}, "method": "One cell of this glass, which learned potentials quenched from the melt and DFT then relaxed. One cell's values scatter about the glass's. Springs kept the hot anions from pairing. So fast a quench leaves more disorder than a real glass has, and the composition may really crystallise or unmix. VASP then calculated the cells in r²SCAN+rVV10 at one k-point, without spin. A cell counts as relaxed if no force is over 0.15 eV/Å. A learned potential proposes how the ions follow a strain or a field, and directions in which it slides are pinned. That can leave one cell's modulus a fifth too high. The moduli are Voigt's averages, an upper bound. Neighbours are counted within 1.32 times the cation's usual distance to its three nearest anions, and their means are over the cations. The mean bond length averages each kind of bond's median. The formation energy is from the elements' crystals and molecules, whose runs had their own cutoff and k-meshes, with no correction. The electrons' responses are plain r²SCAN's. The spectrum is of independent electrons on a finer mesh, with the empty bands raised by HSE06's shift. Tauc's line is fitted where α is 30,000 to 200,000 per cm, and no gap is given where it ends well below the cells' lowest transitions. The index is at 633 nm, from ε∞ in a finite field, with that spectrum's dispersion.", "check_against_measurements": {"summary": "Against measurements on dense films and bulk glasses of oxides and oxynitrides, this method's mean error, and its root-mean-square error in a change, were: density 1% low and 5% (45 cases); Young's modulus 18% low and 21% (29 cases); index 1% high and 3% (34 cases); dielectric constant κ 3% low and 37% (76 cases); Tauc gap 13% low and 23% (31 cases, and 1 with no value). Over amorphous materials of all sorts, they were 1% high and 2% for 50 bond lengths, and 1% high and 13% for 53 coordination numbers. No formation energy or thermal conductivity was compared.", "properties": {"density": {"bar": "met", "least_change_taken_as_resolved": "12%"}, "Young's modulus": {"bar": "missed, with an error in a change of 21% (23% among films), against a bar of 11% and 64% for predicting no change", "least_change_taken_as_resolved": "26%"}, "refractive index": {"bar": "missed, with an error in a change of 4.1% among films, against a bar of 3.5% and 19% for predicting no change", "least_change_taken_as_resolved": "7%"}, "dielectric constant κ": {"bar": "missed, with an error in a change of 37% (45% among films), against a bar of 15% and 90% for predicting no change", "least_change_taken_as_resolved": "57%"}, "Tauc gap": {"bar": "missed, with an error in a change of 23%, against a bar of 9% and 39% for predicting no change", "least_change_taken_as_resolved": "26%"}, "mean bond length": {"bar": "missed, with an error in a change of 2.7% among films, against a bar of 2% and 22% for predicting no change", "least_change_taken_as_resolved": "4%"}, "mean coordination number": {"bar": "missed, with an error in a change of 13% (15% among films), against a bar of 10% and 69% for predicting no change", "least_change_taken_as_resolved": "17%"}}}, "known_limit": "In the comparison with measurements, five of nine films with much La or Zr had a calculated κ of 1.6 to 1.8 times the measured one, though two of LaLuO₃ had a third too little. So a rise in κ that comes from adding either may not be real.", "atoms_in_the_cell": {"O": 70, "Ta": 16, "Zr": 15}, "density_g_per_cm3": 6.666, "youngs_modulus_gpa": 94.545, "mean_coordination": 6.0, "mean_bond_length_angstrom": 2.05, "formation_energy_ev_per_atom": -3.316, "static_dielectric_constant": 18.89, "refractive_index": 2.122, "tauc_gap_ev": 4.994, "bulk_modulus_gpa": 86.12, "shear_modulus_gpa": 35.894, "electronic_dielectric_constant": 4.338, "hse06_gap_between_levels_at_gamma_ev": 4.877, "failures": [], "structure_from_the_learned_potential": {"cubic_cell_side_angstrom": 11.08, "positions_angstrom": {"O": [[9.024, 10.842, 4.173], [7.574, 9.155, 10.309], [9.539, 7.109, 8.777], [2.72, 1.826, 7.149], [0.462, 7.332, 6.738], [10.288, 8.084, 11.07], [7.784, 3.479, 0.904], [5.428, 0.823, 8.288], [3.476, 8.732, 2.649], [3.808, 5.396, 8.077], [8.804, 4.506, 9.622], [0.531, 8.966, 4.349], [0.229, 10.212, 10.175], [6.019, 1.203, 5.264], [5.278, 6.989, 4.444], [1.076, 5.358, 8.861], [11.07, 3.518, 7.18], [1.091, 2.658, 4.84], [10.194, 9.483, 6.939], [7.971, 7.032, 0.794], [3.828, 2.13, 4.816], [5.019, 2.024, 0.725], [0.512, 0.446, 3.185], [5.437, 6.458, 1.605], [9.719, 5.536, 6.577], [9.969, 2.042, 11.01], [8.153, 3.077, 5.002], [1.541, 3.09, 2.272], [5.264, 9.399, 9.559], [8.942, 10.76, 9.018], [2.69, 9.836, 10.618], [5.597, 6.885, 6.911], [1.924, 7.005, 0.716], [3.232, 10.34, 5.382], [9.367, 8.472, 2.629], [6.18, 4.034, 3.345], [2.808, 10.458, 8.102], [9.742, 2.801, 2.803], [1.888, 5.07, 5.854], [4.014, 3.386, 2.628], [9.815, 10.915, 1.456], [2.553, 7.581, 4.945], [7.14, 1.201, 10.296], [0.669, 0.077, 6.206], [5.549, 9.825, 6.819], [0.214, 1.138, 8.403], [7.197, 1.68, 3.162], [7.922, 0.152, 6.724], [8.065, 7.632, 5.27], [4.323, 7.184, 10.022], [1.517, 1.303, 0.395], [1.818, 7.845, 9.399], [3.003, 5.745, 3.01], [6.119, 9.461, 4.304], [7.581, 8.593, 7.485], [6.954, 6.442, 9.698], [8.705, 2.287, 8.362], [4.225, 4.712, 4.97], [0.883, 9.131, 1.856], [7.129, 4.52, 7.204], [5.923, 9.335, 1.391], [10.059, 5.606, 0.623], [3.052, 4.336, 11.015], [5.865, 3.616, 9.528], [0.101, 6.431, 3.016], [9.75, 1.62, 6.062], [4.586, 0.522, 2.777], [3.202, 8.091, 7.282], [3.395, 1.768, 9.868], [8.486, 5.386, 3.108]], "Ta": [[10.469, 10.009, 3.171], [8.054, 3.542, 2.739], [0.993, 1.928, 6.524], [5.243, 2.131, 3.549], [9.86, 0.168, 7.413], [9.525, 6.63, 2.16], [8.469, 2.667, 10.24], [8.021, 1.125, 5.013], [6.414, 8.285, 5.855], [4.933, 5.627, 3.177], [5.335, 1.915, 9.943], [4.954, 9.747, 2.875], [1.113, 8.612, 0.024], [0.538, 5.451, 7.103], [3.497, 8.873, 9.011], [8.897, 6.269, 10.295]], "Zr": [[8.875, 3.643, 6.851], [2.668, 5.923, 9.983], [1.809, 7.533, 3.023], [5.859, 5.369, 8.391], [1.724, 9.185, 6.053], [6.102, 7.837, 0.005], [9.377, 7.648, 6.845], [3.042, 2.649, 0.848], [9.361, 9.911, 10.859], [4.288, 0.538, 6.439], [2.515, 3.787, 4.065], [1.764, 0.479, 9.615], [3.716, 6.307, 6.103], [0.032, 1.735, 1.778], [6.857, 10.257, 8.508]]}}, "structure_relaxed_by_dft": {"cubic_cell_side_angstrom": 11.028, "positions_angstrom": {"O": [[9.003, 10.799, 4.161], [7.582, 9.046, 10.236], [9.523, 7.045, 8.658], [2.708, 1.843, 7.123], [0.489, 7.29, 6.707], [10.204, 8.062, 10.94], [7.76, 3.502, 0.913], [5.463, 0.825, 8.266], [3.442, 8.63, 2.589], [3.769, 5.344, 8.065], [8.83, 4.526, 9.57], [0.505, 8.922, 4.345], [0.223, 10.195, 10.147], [5.959, 1.201, 5.198], [5.24, 6.975, 4.418], [1.026, 5.313, 8.89], [10.988, 3.5, 7.188], [1.011, 2.683, 4.809], [10.212, 9.427, 6.937], [7.913, 6.989, 0.821], [3.771, 2.123, 4.737], [5.072, 2.039, 0.83], [0.588, 0.445, 3.14], [5.395, 6.412, 1.587], [9.675, 5.506, 6.48], [9.951, 2.09, 10.946], [8.084, 3.075, 4.952], [1.551, 3.111, 2.244], [5.254, 9.378, 9.555], [8.9, 10.717, 8.965], [2.679, 9.788, 10.565], [5.589, 6.803, 6.884], [1.865, 6.941, 0.701], [3.215, 10.291, 5.333], [9.327, 8.476, 2.563], [6.145, 3.985, 3.349], [2.781, 10.412, 8.044], [9.721, 2.808, 2.836], [1.871, 5.026, 5.872], [4.002, 3.449, 2.61], [9.766, 10.934, 1.468], [2.519, 7.536, 4.934], [7.182, 1.133, 10.351], [0.646, 0.102, 6.127], [5.498, 9.753, 6.8], [0.21, 1.136, 8.355], [7.158, 1.648, 3.112], [7.888, 0.109, 6.663], [8.037, 7.616, 5.168], [4.303, 7.145, 9.962], [1.519, 1.32, 0.384], [1.813, 7.819, 9.335], [2.958, 5.721, 3.003], [6.075, 9.445, 4.282], [7.554, 8.521, 7.417], [6.933, 6.407, 9.651], [8.629, 2.269, 8.326], [4.201, 4.698, 4.952], [0.856, 9.077, 1.834], [7.056, 4.47, 7.17], [5.907, 9.318, 1.372], [10.012, 5.617, 0.647], [3.15, 4.296, 10.938], [5.998, 3.534, 9.54], [0.059, 6.381, 3.077], [9.677, 1.646, 6.029], [4.457, 0.481, 2.735], [3.213, 8.055, 7.245], [3.467, 1.69, 9.884], [8.395, 5.386, 3.15]], "Ta": [[10.445, 9.991, 3.147], [8.023, 3.539, 2.759], [0.973, 1.939, 6.489], [5.197, 2.097, 3.451], [9.814, 0.171, 7.357], [9.445, 6.61, 2.184], [8.434, 2.713, 10.196], [7.955, 1.119, 4.968], [6.373, 8.221, 5.797], [4.889, 5.568, 3.163], [5.408, 1.847, 9.974], [4.896, 9.68, 2.848], [1.086, 8.571, 11.027], [0.514, 5.417, 7.111], [3.509, 8.833, 8.971], [8.879, 6.314, 10.237]], "Zr": [[8.81, 3.629, 6.814], [2.624, 5.884, 9.969], [1.766, 7.478, 3.023], [5.809, 5.312, 8.384], [1.7, 9.14, 6.046], [6.067, 7.778, 0.032], [9.351, 7.615, 6.743], [3.067, 2.63, 0.856], [9.286, 9.934, 10.814], [4.261, 0.534, 6.403], [2.475, 3.777, 4.059], [1.764, 0.492, 9.572], [3.686, 6.271, 6.098], [0.037, 1.758, 1.767], [6.841, 10.173, 8.45]]}}, "run_times": ["melt and quench on the learned potential PET-MAD-S 1.6 (with VASP's single points, to correct its pressure), 6 runs (101 to 104 atoms): 6,889 to 23,918 s each on 4 vCPUs (AMD EPYC).", "r²SCAN+rVV10 relaxation in VASP, 6 runs (101 to 104 atoms): 391 to 1,819 s each on 16 vCPUs (AMD EPYC, Intel Xeon).", "r²SCAN response to a field in VASP, 4 runs (101 to 104 atoms): 2,574 to 5,003 s each on 16 vCPUs (AMD EPYC).", "r²SCAN+rVV10 force constants in VASP, 4 runs (101 to 104 atoms): 647 to 906 s each on 16 vCPUs (AMD EPYC).", "r²SCAN+rVV10 elastic constants in VASP, 6 runs (101 to 104 atoms): 787 to 1,692 s each on 16 vCPUs (AMD EPYC, Intel Xeon).", "HSE06 levels in VASP, 4 runs (101 to 104 atoms): 177 to 299 s each on 16 vCPUs (AMD EPYC, Intel Xeon).", "r²SCAN optical spectrum in VASP, 4 runs (101 to 104 atoms): 680 to 1,170 s each on 16 vCPUs (AMD EPYC)."]}